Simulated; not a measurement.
{"subject": "A step of wet etching: the Si–N bond of Si(OH)₃–NH₂, attacked in water by water, helped by ethylenediamine, with 3 further water molecules", "context": "The cluster is a free molecule that stands for one site of silicon nitride, with no lattice to hold it. The etchant is met in amine etchants and strippers. Clusters and etchants are crossed systematically, so this needn't be a workable etch, and one step's rate isn't a film's etch rate.", "cluster_smiles": "O[Si:1](O)(O)[NH2:2]", "etchant_smiles": "[OH2:3].NCCN", "numbered_atoms": "1 is the centre, 2 leaves it, and 3 or an atom like it attacks. Protons on N, O, S and halogens are free to move, so the names are of the starting forms.", "total_charge": 0, "method": {"search": "A learned potential (OrbMol-v2), with a correction for the solvent that we fitted to DFT, searched at random for the complexes, intermediates and saddles, with protons passing directly or by way of the other molecules. It kept only paths on which the named etchant breaks the named bond, though a water may bind the centre too, and which leave the cluster's other bonds whole. So an attack by another of the molecules, on another bond or on a capping group may be faster. Most of that search ran on a quicker network that we taught to copy the potential, which then refined the lowest. All structures are closed shells, so no path by way of radicals, or of the solid's own electrons and holes, was searched.", "structures_and_vibrations": "B3LYP-D4 in PySCF, in a C-PCM continuum of water with SMD's radii (but at least 2 Å for metals), then converged the lowest candidates, followed each saddle downhill to both its ends by relaxations in short steps, and gave the vibrations, by differences of its forces. Its basis is def2-SVP on H to F, and def2-TZVP on heavier atoms without the main groups' f functions, with diffuse functions on N, chalcogens and halogens. Every structure, vibration and energy here is from DFT or beyond. ", "energies": "Final energies are single points by PySCF, in the def2-TZVPD basis with density fitting, in SMD's continuum of water at 25 °C, with SMD18's radii for Br and I and at least 2 Å for each metal. Elements past Kr have def2's scalar-relativistic core potentials, and there is no other relativity, no spin–orbit coupling and no counterpoise correction. The second continuum is C-PCM, with 1.2 times the van der Waals radii (1.32 Å for H, and at least 2.4 Å for metals) and no surface tensions. The values in a vacuum are on the same structures. There most ions with two or more negative charges don't bind their last electrons, which only the basis holds in. CCSD(T) is a composite estimate of its basis limit in a vacuum, with ωB97M-V's solvation energy added: Hartree–Fock in quadruple zeta, MP2's correlation extrapolated from triple and quadruple zeta (both by PySCF), and Psi4's DLPNO-CCSD(T) less its local MP2 in triple zeta, with its normal cut-offs, but for a tight one on pairs and looser ones on triples. The bases are jun-cc-pV(n+d)Z for H, B to F and Al to Cl, cc-pwCVnZ for the d block, and aug-cc-pwCVnZ less its highest diffuse shell for the heavier p block, with core potentials from Cu on. The d block's outer cores and the heavier p block's d shells are correlated, and other cores are frozen. On 14 small reactions of ours, the local approximation was 0.014 eV (0.6% of their mean size) from canonical CCSD(T) on average, and at most 0.04 eV (3%), and bound every complex a little too weakly.", "charges_and_bond_orders": "Charges, Wiberg's bond orders (both in intrinsic atomic orbitals) and frontier levels are ωB97M-V's in SMD. Atoms are numbered by their lines in that point's own structure, and angles are in degrees.", "free_energies": "A free energy adds to each method's energy the zero-point and thermal terms of a rigid rotor and harmonic oscillator, with Grimme's free-rotor entropy for soft modes, at 1 mol/L. Each state is the lowest arrangement that was found for it, with no symmetry number or entropy of conformers, so values are for one bond. Changes of conformer and of hydrogen bonds, the moves of protons away from an intermediate's centre or within the reactants' and products' complexes, and a metal's uptake of water are all taken to be fast.", "barriers_and_rates": "The barrier is the largest rise in free energy along the path, from the separate reactants, their complex, or any intermediate that is reached before that rise's top. B3LYP-D4, with estimated thermal terms, judges which minima off the path are so reached. But where such a minimum seemed deep enough to raise the barrier, and its way in lay within about 30 kJ/mol of that top, ωB97M-V at 25 °C settles it for all methods. Every method's barrier is along the path that is lowest by ωB97M-V, which needn't be its own lowest. Rates are Eyring's, with no tunnelling or recrossing. The continuum is that of pure water at 25 °C at every temperature, which is a rough stand-in for a hot or concentrated bath, and its own entropy is counted in the energy. Bringing molecules together costs a gas's entropy here, so a barrier from the separate reactants probably grows too fast with temperature, by roughly 15 kJ/mol in 100 K, and these rates give no reliable activation energy."}, "known_errors": "These calculations missed their check against measurements, in every method. On 31 measured rates of molecules in water, ωB97M-V's barriers are 13 kJ/mol (17%) off on average, which is over a hundredfold in rate. It orders 49 of 53 clearly different pairs of molecules' rates rightly, but its differences are about as far off as the measured ones are large. Against 19 etch rates of Si, Ge and their compounds, each taken as one site's barrier, it's 27 kJ/mol (30%) off, and orders only 16 of 21 clear pairs rightly, so it doesn't predict selectivities. Its 22 activation energies are 30 kJ/mol (51%) too low on average. No molecule tested an oxidation, fluoride's attack on Si, or any bond of Si or Ge but Si–O, and nothing tested HfO₂, ZrO₂, a low-k film or any III–V compound but AlN. For Si–N bonds, ωB97M-V's barriers are 38 kJ/mol (40%) too low on average against six etch rates of silicon nitride, and they wrongly make it faster than silica in dilute HF. Water's own path also runs in such a bath, so a barrier above water's doesn't mean that this etchant slows the step. In our own tests, three new searches in place of the one, with an earlier and less thorough way of following them up, moved 102 barriers by 4 kJ/mol (6%) on average, 13 of them by over 10, and by at most 26. Converging and vibrating the structures again in a triple-zeta basis on every atom moved 21 smaller cases' barriers by 1.2 kJ/mol (1.4%) on average, and by at most 4. The forces leave out the grid's response. Adding it, on a finer grid, moved 34 structures' free energies by 0.3 kJ/mol on average (0.4% of a typical barrier), and by at most 3.", "separate_reactants": {"about": "The zero of every level is the cluster alone at 1 mol/L, and the etchant together with its waters at 1 mol/L, each in the continuum.", "cluster": {"centre": "Si2", "centre's_charge": 1.91, "centre's_neighbours": [{"atoms": "Si2–N1", "group": "NH₂, which leaves", "length_ang": 1.694, "bond_order": 0.83, "charge": -1.07, "hydrogen_bonds_accepted": 0}, {"atoms": "Si2–O3", "group": "OH", "length_ang": 1.649, "bond_order": 0.73, "charge": -0.92, "hydrogen_bonds_accepted": 0, "angle_from_the_leaving_atom": 118}, {"atoms": "Si2–O4", "group": "OH", "length_ang": 1.646, "bond_order": 0.74, "charge": -0.92, "hydrogen_bonds_accepted": 0, "angle_from_the_leaving_atom": 104}, {"atoms": "Si2–O5", "group": "OH", "length_ang": 1.644, "bond_order": 0.73, "charge": -0.92, "hydrogen_bonds_accepted": 0, "angle_from_the_leaving_atom": 111}], "highest_filled_eV": -10.012, "lowest_empty_eV": 0.642}, "etchant_with_its_waters": {"molecules": "C₂H₈N₂ + 4 H₂O", "highest_filled_eV": -9.673}}, "mechanism": "associative: the centre takes a new group, and the bond breaks afterwards", "lowest_path_found": [{"point": "the reactants' complex", "molecules": "SiH₄NO₃⁻ + C₂H₉N₂⁺ + 4 H₂O", "free_energy_at_25_C_kJ_per_mol": {"ωB97M-V": 7.4, "PBE0-D3(BJ)": -2.6, "r²SCAN-D4": -5.2, "LC-ωPBE-D3(BJ)": 3.6, "ωB97M-V in C-PCM": 12.1}, "energy_without_thermal_terms_by_ωB97M-V_kJ_per_mol": -56.7, "centre": "Si2", "centre's_charge": 1.84, "centre's_neighbours": [{"atoms": "Si2–N5", "group": "NH₂, which leaves", "length_ang": 1.748, "bond_order": 0.71, "charge": -1.03, "hydrogen_bonds_accepted": 1}, {"atoms": "Si2–O1", "group": "O", "length_ang": 1.597, "bond_order": 0.91, "charge": -1.05, "hydrogen_bonds_accepted": 3, "angle_from_the_leaving_atom": 109}, {"atoms": "Si2–O3", "group": "OH", "length_ang": 1.644, "bond_order": 0.74, "charge": -0.97, "hydrogen_bonds_accepted": 0, "angle_from_the_leaving_atom": 108}, {"atoms": "Si2–O4", "group": "OH", "length_ang": 1.669, "bond_order": 0.7, "charge": -0.93, "hydrogen_bonds_accepted": 0, "angle_from_the_leaving_atom": 111}]}, {"point": "saddle 1", "what": "Between the two ends of its descents, Si2–O11 forms and H30 moves from O11 to N10.", "unstable_mode_per_cm": "168i", "that_mode_mostly_changes": ["Si2–O11"], "free_energy_at_25_C_kJ_per_mol": {"ωB97M-V": 42.0, "PBE0-D3(BJ)": 39.3, "r²SCAN-D4": 29.6, "LC-ωPBE-D3(BJ)": 41.5, "ωB97M-V in C-PCM": 42.3}, "energy_without_thermal_terms_by_ωB97M-V_kJ_per_mol": -21.3, "centre": "Si2", "centre's_charge": 1.83, "centre's_neighbours": [{"atoms": "Si2–N5", "group": "NH₃, which leaves", "length_ang": 1.917, "bond_order": 0.45, "charge": -0.77, "hydrogen_bonds_accepted": 0}, {"atoms": "Si2–O1", "group": "OH", "length_ang": 1.63, "bond_order": 0.79, "charge": -0.96, "hydrogen_bonds_accepted": 0, "angle_from_the_leaving_atom": 93}, {"atoms": "Si2–O3", "group": "OH", "length_ang": 1.664, "bond_order": 0.71, "charge": -0.92, "hydrogen_bonds_accepted": 0, "angle_from_the_leaving_atom": 90}, {"atoms": "Si2–O4", "group": "O", "length_ang": 1.594, "bond_order": 0.91, "charge": -1.04, "hydrogen_bonds_accepted": 3, "angle_from_the_leaving_atom": 98}, {"atoms": "Si2–O11", "group": "OH₂", "length_ang": 2.265, "bond_order": 0.23, "charge": -0.77, "hydrogen_bonds_accepted": 0, "angle_from_the_leaving_atom": 172}], "other_changing_bonds": [{"atoms": "O11–H30", "length_ang": 1.034, "bond_order": 0.65}]}, {"point": "intermediate 1", "what": "an adduct", "molecules": "SiH₆NO₄⁻ + C₂H₉N₂⁺ + 3 H₂O", "free_energy_at_25_C_kJ_per_mol": {"ωB97M-V": 8.5, "PBE0-D3(BJ)": 6.4, "r²SCAN-D4": -2.2, "LC-ωPBE-D3(BJ)": 3.7, "ωB97M-V in C-PCM": 19.8}, "energy_without_thermal_terms_by_ωB97M-V_kJ_per_mol": -62.7, "centre": "Si2", "centre's_charge": 1.82, "centre's_neighbours": [{"atoms": "Si2–N5", "group": "NH₃, which leaves", "length_ang": 2.036, "bond_order": 0.37, "charge": -0.76, "hydrogen_bonds_accepted": 0}, {"atoms": "Si2–O1", "group": "O", "length_ang": 1.624, "bond_order": 0.82, "charge": -1.03, "hydrogen_bonds_accepted": 3, "angle_from_the_leaving_atom": 90}, {"atoms": "Si2–O3", "group": "OH", "length_ang": 1.69, "bond_order": 0.67, "charge": -0.93, "hydrogen_bonds_accepted": 0, "angle_from_the_leaving_atom": 83}, {"atoms": "Si2–O4", "group": "OH", "length_ang": 1.694, "bond_order": 0.68, "charge": -0.93, "hydrogen_bonds_accepted": 0, "angle_from_the_leaving_atom": 83}, {"atoms": "Si2–O12", "group": "OH", "length_ang": 1.775, "bond_order": 0.56, "charge": -0.91, "hydrogen_bonds_accepted": 1, "angle_from_the_leaving_atom": 172}]}, {"point": "saddle 2", "what": "Between the two ends of its descents, H14 moves from N7 to O1.", "unstable_mode_per_cm": "775i", "that_mode_mostly_changes": ["O1–H14", "N7–H14"], "free_energy_at_25_C_kJ_per_mol": {"ωB97M-V": 1.1, "PBE0-D3(BJ)": -1.8, "r²SCAN-D4": -11.6, "LC-ωPBE-D3(BJ)": -4.1, "ωB97M-V in C-PCM": 10.5}, "energy_without_thermal_terms_by_ωB97M-V_kJ_per_mol": -60.6, "note": "By ωB97M-V, with the thermal terms, it lies under a neighbouring minimum, and so is no barrier from that side.", "centre": "Si2", "centre's_charge": 1.84, "centre's_neighbours": [{"atoms": "Si2–N5", "group": "NH₃, which leaves", "length_ang": 2.02, "bond_order": 0.38, "charge": -0.76, "hydrogen_bonds_accepted": 0}, {"atoms": "Si2–O1", "group": "O", "length_ang": 1.641, "bond_order": 0.77, "charge": -0.97, "hydrogen_bonds_accepted": 3, "angle_from_the_leaving_atom": 89}, {"atoms": "Si2–O3", "group": "OH", "length_ang": 1.684, "bond_order": 0.69, "charge": -0.93, "hydrogen_bonds_accepted": 0, "angle_from_the_leaving_atom": 84}, {"atoms": "Si2–O4", "group": "OH", "length_ang": 1.69, "bond_order": 0.68, "charge": -0.93, "hydrogen_bonds_accepted": 0, "angle_from_the_leaving_atom": 83}, {"atoms": "Si2–O12", "group": "OH", "length_ang": 1.761, "bond_order": 0.58, "charge": -0.91, "hydrogen_bonds_accepted": 1, "angle_from_the_leaving_atom": 173}], "other_changing_bonds": [{"atoms": "O1–H14", "length_ang": 1.242, "bond_order": 0.39}, {"atoms": "N7–H14", "length_ang": 1.26, "bond_order": 0.46}]}, {"point": "intermediate 2", "what": "an adduct", "molecules": "SiH₇NO₄ + C₂H₈N₂ + 3 H₂O", "free_energy_at_25_C_kJ_per_mol": {"ωB97M-V": -12.3, "PBE0-D3(BJ)": -11.1, "r²SCAN-D4": -18.1, "LC-ωPBE-D3(BJ)": -13.6, "ωB97M-V in C-PCM": -8.0}, "energy_without_thermal_terms_by_ωB97M-V_kJ_per_mol": -84.7, "centre": "Si2", "centre's_charge": 1.84, "centre's_neighbours": [{"atoms": "Si2–N5", "group": "NH₃, which leaves", "length_ang": 2.009, "bond_order": 0.39, "charge": -0.76, "hydrogen_bonds_accepted": 0}, {"atoms": "Si2–O1", "group": "OH", "length_ang": 1.668, "bond_order": 0.71, "charge": -0.92, "hydrogen_bonds_accepted": 1, "angle_from_the_leaving_atom": 85}, {"atoms": "Si2–O3", "group": "OH", "length_ang": 1.697, "bond_order": 0.66, "charge": -0.9, "hydrogen_bonds_accepted": 1, "angle_from_the_leaving_atom": 84}, {"atoms": "Si2–O4", "group": "OH", "length_ang": 1.681, "bond_order": 0.69, "charge": -0.93, "hydrogen_bonds_accepted": 0, "angle_from_the_leaving_atom": 84}, {"atoms": "Si2–O12", "group": "OH", "length_ang": 1.724, "bond_order": 0.63, "charge": -0.93, "hydrogen_bonds_accepted": 1, "angle_from_the_leaving_atom": 176}]}, {"point": "saddle 3", "what": "Between the two ends of its descents, Si2–N5 breaks.", "unstable_mode_per_cm": "196i", "that_mode_mostly_changes": ["Si2–N5"], "free_energy_at_25_C_kJ_per_mol": {"ωB97M-V": 3.0, "PBE0-D3(BJ)": 6.0, "r²SCAN-D4": -1.9, "LC-ωPBE-D3(BJ)": 6.0, "ωB97M-V in C-PCM": 6.4}, "energy_without_thermal_terms_by_ωB97M-V_kJ_per_mol": -62.9, "centre": "Si2", "centre's_charge": 1.87, "centre's_neighbours": [{"atoms": "Si2–N5", "group": "NH₃, which leaves", "length_ang": 2.435, "bond_order": 0.21, "charge": -0.8, "hydrogen_bonds_accepted": 0}, {"atoms": "Si2–O1", "group": "OH", "length_ang": 1.652, "bond_order": 0.72, "charge": -0.9, "hydrogen_bonds_accepted": 2, "angle_from_the_leaving_atom": 79}, {"atoms": "Si2–O3", "group": "OH", "length_ang": 1.666, "bond_order": 0.71, "charge": -0.97, "hydrogen_bonds_accepted": 0, "angle_from_the_leaving_atom": 175}, {"atoms": "Si2–O4", "group": "OH", "length_ang": 1.674, "bond_order": 0.68, "charge": -0.88, "hydrogen_bonds_accepted": 1, "angle_from_the_leaving_atom": 77}, {"atoms": "Si2–O11", "group": "OH", "length_ang": 1.66, "bond_order": 0.72, "charge": -0.91, "hydrogen_bonds_accepted": 0, "angle_from_the_leaving_atom": 82}]}, {"point": "the products' complex", "molecules": "SiH₃O₄⁻ + C₂H₉N₂⁺ + NH₃ + 3 H₂O", "free_energy_at_25_C_kJ_per_mol": {"ωB97M-V": -37.2, "PBE0-D3(BJ)": -45.8, "r²SCAN-D4": -51.5, "LC-ωPBE-D3(BJ)": -39.2, "ωB97M-V in C-PCM": -36.4}, "energy_without_thermal_terms_by_ωB97M-V_kJ_per_mol": -98.8, "centre": "Si2", "centre's_charge": 1.87, "centre's_neighbours": [{"atoms": "Si2–N5", "group": "NH₃, which leaves", "length_ang": 3.678, "bond_order": 0, "charge": -0.83, "hydrogen_bonds_accepted": 1}, {"atoms": "Si2–O1", "group": "OH", "length_ang": 1.647, "bond_order": 0.74, "charge": -0.97, "hydrogen_bonds_accepted": 0}, {"atoms": "Si2–O3", "group": "OH", "length_ang": 1.646, "bond_order": 0.74, "charge": -0.97, "hydrogen_bonds_accepted": 0}, {"atoms": "Si2–O4", "group": "O", "length_ang": 1.603, "bond_order": 0.88, "charge": -1.05, "hydrogen_bonds_accepted": 3}, {"atoms": "Si2–O11", "group": "OH", "length_ang": 1.668, "bond_order": 0.69, "charge": -0.93, "hydrogen_bonds_accepted": 0}]}], "barrier": {"at_25_C_kJ_per_mol": {"ωB97M-V": 42.0, "PBE0-D3(BJ)": 41.9, "r²SCAN-D4": 34.8, "LC-ωPBE-D3(BJ)": 41.5, "ωB97M-V in C-PCM": 42.3}, "range_over_the_methods_kJ_per_mol": 7.5, "that_range_as_percent_of_ωB97M-V's_barrier": 18, "by_ωB97M-V_it_runs": "from the separate reactants to saddle 1", "its_parts_by_ωB97M-V_kJ_per_mol": {"energy_in_a_vacuum": -34.2, "the_continuum": 12.9, "zero_point_energy": 13.3, "thermal_enthalpy": -1.2, "minus_T_times_entropy": 51.1}, "the_same_rise_by_the_structures'_B3LYP-D4_kJ_per_mol": 32.8}, "rates": [{"celsius": 25, "barrier_by_ωB97M-V_kJ_per_mol": 42.0, "log10_of_the_rate_per_second_with_1_mol_per_L_of_etchant": {"ωB97M-V": 5.4, "PBE0-D3(BJ)": 5.5, "r²SCAN-D4": 6.7, "LC-ωPBE-D3(BJ)": 5.5, "ωB97M-V in C-PCM": 5.4}, "log10_of_the_dilute_rate_constant_from_the_separate_reactants_by_ωB97M-V_L_per_mol_s": 5.4}, {"celsius": 80, "barrier_by_ωB97M-V_kJ_per_mol": 52.3, "log10_of_the_rate_per_second_with_1_mol_per_L_of_etchant": {"ωB97M-V": 5.1, "PBE0-D3(BJ)": 5.5, "r²SCAN-D4": 7.0, "LC-ωPBE-D3(BJ)": 5.2, "ωB97M-V in C-PCM": 5.1}}], "net_reaction": {"about": "That bond's reaction with the neutral reagent, between separate molecules in the continuum with no explicit water, each at 1 mol/L but for water, which is pure. Against eight measured equilibria, ωB97M-V's net reactions are 28 kJ/mol (109%) too favourable for the four in which HF replaces a borate's OH, and 6 (47%) off on average for the rest.", "smiles": "N[Si](O)(O)O + O >> N + O[Si](O)(O)O", "free_energy_at_25_C_kJ_per_mol": {"ωB97M-V": -44.4, "PBE0-D3(BJ)": -42.2, "r²SCAN-D4": -47.3, "LC-ωPBE-D3(BJ)": -41.1, "CCSD(T)": -44.9, "ωB97M-V in C-PCM": -50.0}, "energy_without_thermal_terms_by_ωB97M-V_kJ_per_mol": -36.4}, "other_saddles_or_held_points": {"about": "These are the structures' own B3LYP-D4 energies, with no thermal terms, above the reactants' complex. None is on the paths above.", "list": [{"between": ["the reactants' complex", "the products' complex"], "is_a_saddle": true, "energy_kJ_per_mol": 57.1, "changing_bonds_ang": ["Si–N 1.95", "Si–O 2.26", "O–H 1.03"]}, {"between": ["the reactants' complex", "intermediate 2"], "is_a_saddle": true, "energy_kJ_per_mol": 61.9, "changing_bonds_ang": ["Si–O 2.32", "O–H 1.47", "O–H 1.04", "O–H 1.02"]}, {"between": ["intermediate 2", "an adduct"], "is_a_saddle": true, "energy_kJ_per_mol": 62.7, "changing_bonds_ang": ["O–H 1.15", "O–H 1.03", "O–H 1.28", "O–H 1.58"]}]}, "starts_in_the_search": 10196, "series": ["Si–NH₂, with NH₂ or OH on the centre, in which what changes is the number of OH groups on the centre", "Si(OH)₃ bound to N, in which what changes is the group that leaves", "M(OH)₃–NH₂, in which what changes is the element M", "Si(OH)₃–NH₂ with each etchant"], "structures_ang": {"the separate cluster": ["N -0.417 1.092 0.897", "Si 0.075 -0.104 -0.197", "O 1.586 -0.743 -0.027", "O -1.065 -1.280 -0.042", "O 0.206 0.508 -1.717", "H -0.840 0.843 1.788", "H 0.068 1.985 0.951", "H 1.810 -1.150 0.822", "H -0.874 -2.156 -0.409", "H -0.549 1.004 -2.066"], "the reactants' complex": ["O -0.867 -0.080 -1.152", "Si -0.028 -1.309 -1.732", "O 1.568 -1.285 -1.338", "O 0.045 -1.337 -3.399", "N -0.703 -2.795 -1.105", "O -1.071 2.005 2.372", "N 0.319 2.108 -0.154", "C 1.801 2.024 -0.013", "C 2.230 1.196 1.191", "N 1.756 -0.194 1.138", "O -0.489 -2.757 1.679", "O -2.530 1.352 -2.631", "O -1.895 -0.340 1.303", "H -0.113 1.214 -0.562", "H 1.733 -0.906 -0.412", "H -0.795 -1.442 -3.868", "H -1.714 -2.894 -1.219", "H -0.268 -3.654 -1.446", "H -1.369 1.102 2.078", "H -0.421 1.841 3.071", "H 0.060 2.874 -0.785", "H -0.146 2.279 0.762", "H 2.196 1.602 -0.947", "H 2.189 3.045 0.099", "H 3.330 1.188 1.193", "H 1.910 1.706 2.117", "H 2.286 -0.765 1.799", "H 0.781 -0.255 1.441", "H -0.993 -3.512 2.017", "H -0.541 -2.836 0.681", "H -3.328 1.452 -2.093", "H -1.914 0.791 -2.073", "H -1.553 -0.251 0.367", "H -1.467 -1.166 1.619"], "saddle 1": ["O -0.279 0.931 1.445", "Si -1.498 0.487 0.460", "O -2.766 -0.353 1.135", "O -1.352 0.559 -1.126", "N -2.434 2.139 0.723", "O 1.009 1.437 -2.010", "N 1.761 -0.448 2.448", "C 3.002 -0.324 1.665", "C 3.069 -1.317 0.514", "N 1.958 -1.163 -0.435", "O -0.533 -1.560 0.393", "O -1.556 -1.787 -2.299", "O -2.726 2.173 -2.710", "H 1.604 -1.425 2.709", "H -2.601 -1.296 1.276", "H -2.496 -1.969 -2.445", "H -3.323 2.165 0.212", "H -2.651 2.321 1.709", "H 1.048 1.192 -2.945", "H 0.124 1.095 -1.692", "H 1.859 0.063 3.328", "H 0.466 0.307 1.765", "H 3.057 0.706 1.270", "H 3.899 -0.477 2.291", "H 4.052 -1.198 0.024", "H 3.034 -2.344 0.918", "H 1.954 -0.228 -0.855", "H 2.075 -1.818 -1.211", "H -0.921 -1.978 -0.401", "H 0.455 -1.420 0.122", "H -1.883 2.937 0.390", "H -1.523 -0.855 -1.921", "H -2.231 1.557 -2.093", "H -3.650 1.892 -2.651"], "intermediate 1": ["O 0.162 -0.627 1.102", "Si 0.701 0.858 1.480", "O 0.184 2.232 0.645", "O 1.479 1.084 2.968", "N -0.984 1.187 2.574", "O -2.190 -1.718 1.472", "N 0.228 -1.351 -1.407", "C -1.111 -1.146 -2.021", "C -1.587 0.293 -1.895", "N -0.746 1.225 -2.659", "O 1.693 -2.672 1.807", "O 2.209 0.821 0.545", "O 2.009 1.054 -2.204", "H 0.230 -1.053 -0.349", "H 0.776 2.484 -0.076", "H 2.442 1.096 2.878", "H -1.822 1.126 1.991", "H -1.087 0.488 3.314", "H -2.296 -1.855 2.424", "H -1.288 -1.277 1.373", "H 0.511 -2.335 -1.467", "H 0.954 -0.795 -1.881", "H -1.060 -1.453 -3.077", "H -1.814 -1.813 -1.503", "H -1.566 0.596 -0.838", "H -2.643 0.316 -2.218", "H -0.883 1.079 -3.662", "H -1.037 2.186 -2.471", "H 1.131 -1.882 1.548", "H 2.591 -2.431 1.537", "H -0.996 2.106 3.025", "H 2.670 -0.026 0.622", "H 2.109 1.011 -1.222", "H 1.032 1.191 -2.356"], "saddle 2": ["O 0.198 -0.482 0.956", "Si 0.866 0.929 1.460", "O 0.213 2.405 0.978", "O 1.932 0.882 2.771", "N -0.542 1.023 2.905", "O -2.387 -1.166 1.237", "N 0.499 -1.267 -1.399", "C -0.823 -1.410 -2.049", "C -1.583 -0.093 -2.114", "N -0.924 0.881 -2.996", "O 0.680 -2.671 2.446", "O 2.137 1.043 0.246", "O 1.585 1.936 -2.307", "H 0.389 -0.852 -0.214", "H 0.648 2.784 0.202", "H 2.860 0.922 2.499", "H -1.485 1.056 2.511", "H -0.506 0.203 3.516", "H -2.445 -1.591 2.105", "H -1.430 -0.904 1.150", "H 0.987 -2.167 -1.383", "H 1.098 -0.623 -1.923", "H -0.700 -1.825 -3.063", "H -1.405 -2.132 -1.460", "H -1.653 0.345 -1.106", "H -2.614 -0.324 -2.439", "H -0.911 0.529 -3.957", "H -1.472 1.744 -3.024", "H 0.531 -1.846 1.908", "H 1.555 -2.549 2.843", "H -0.436 1.847 3.503", "H 2.653 0.231 0.140", "H 1.785 1.601 -1.402", "H 0.700 1.539 -2.537"], "intermediate 2": ["O 0.601 -0.579 1.068", "Si 0.660 1.082 1.207", "O -0.815 1.919 1.154", "O 2.022 1.813 1.867", "N 0.160 0.776 3.129", "O -3.092 0.399 1.811", "N 0.968 -1.641 -1.373", "C -0.296 -1.844 -2.100", "C -1.283 -0.699 -1.897", "N -0.710 0.597 -2.290", "O -1.599 -1.999 1.777", "O 1.124 1.455 -0.410", "O 3.559 0.742 -1.309", "H 0.775 -0.968 0.142", "H -0.967 2.358 0.305", "H 2.622 2.163 1.192", "H -0.741 0.299 3.222", "H 0.855 0.197 3.607", "H -2.670 -0.489 1.814", "H -2.351 0.996 1.569", "H 1.501 -2.513 -1.354", "H 1.557 -0.965 -1.863", "H -0.122 -1.985 -3.184", "H -0.765 -2.768 -1.727", "H -1.568 -0.636 -0.835", "H -2.201 -0.941 -2.464", "H -0.415 0.573 -3.270", "H -1.426 1.325 -2.232", "H -0.773 -1.513 1.518", "H -1.828 -2.529 0.999", "H 0.089 1.651 3.655", "H 2.665 1.024 -0.975", "H 0.493 1.141 -1.125", "H 3.973 1.558 -1.626"], "saddle 3": ["O 0.063 0.551 -0.234", "Si -1.000 -0.570 -0.819", "O -0.166 -2.008 -0.712", "O -1.251 -0.577 -2.474", "N -2.265 1.480 -1.173", "O -0.674 2.160 1.867", "N 0.622 -2.605 1.850", "C 0.905 -1.370 2.600", "C 2.231 -0.740 2.188", "N 2.297 -0.436 0.747", "O -2.289 -0.931 0.164", "O -0.479 1.490 -4.138", "O 0.945 2.581 -1.940", "H 1.382 -3.278 1.977", "H 0.154 -2.265 0.207", "H -1.273 1.996 -4.370", "H -3.168 1.349 -1.634", "H -2.435 2.016 -0.319", "H -0.898 -1.380 -2.889", "H -0.702 1.556 2.623", "H -0.215 -3.054 2.227", "H 0.956 0.163 0.140", "H 0.082 -0.662 2.412", "H 0.941 -1.542 3.691", "H 2.348 0.202 2.743", "H 3.062 -1.403 2.494", "H 3.095 0.174 0.557", "H 2.464 -1.290 0.211", "H -0.429 1.583 1.105", "H -2.930 -0.226 0.321", "H -1.705 2.078 -1.784", "H -0.807 0.749 -3.576", "H 0.489 2.312 -2.766", "H 0.654 1.898 -1.295"], "the products' complex": ["O -0.282 3.240 0.108", "Si -0.505 1.738 -0.529", "O -2.031 1.209 -0.213", "O 0.600 0.685 -0.037", "N 0.359 3.156 2.753", "O 0.618 -0.048 2.513", "N -2.048 -1.200 1.036", "C -1.966 -2.418 0.218", "C -1.116 -2.243 -1.031", "N 0.294 -1.889 -0.718", "O -0.501 1.961 -2.181", "O 2.871 0.527 -1.352", "O 2.116 -1.571 -2.916", "H -2.831 -1.276 1.687", "H -2.092 0.298 0.227", "H 3.042 1.381 -1.775", "H 0.512 2.159 2.939", "H -0.370 3.474 3.396", "H 0.651 0.250 1.556", "H 1.514 -0.356 2.712", "H -1.211 -1.095 1.618", "H -0.046 3.257 1.092", "H -2.980 -2.683 -0.118", "H -1.584 -3.280 0.797", "H -1.113 -3.180 -1.604", "H -1.512 -1.445 -1.674", "H 0.700 -2.528 -0.024", "H 0.390 -0.879 -0.368", "H 0.284 2.389 -2.553", "H 0.892 -1.931 -1.571", "H 1.217 3.647 3.016", "H 2.013 0.651 -0.835", "H 1.675 -1.247 -3.716", "H 2.439 -0.755 -2.451"]}, "run_times": ["search by a learned potential (OrbMol-v2) plus a model of solvation (34 atoms): 841 s on 32 vCPUs (Intel Xeon).", "convergence of saddles, with the descents to their ends, by B3LYP-D4 in C-PCM water, in PySCF, 7 runs (34 atoms): 812 to 5,322 s each on 16 vCPUs (AMD EPYC).", "relaxation of the lowest candidates by B3LYP-D4 in C-PCM water, in PySCF, 4 runs (34 atoms): 448 to 665 s each on 16 vCPUs (AMD EPYC, Intel Xeon).", "vibrations by B3LYP-D4 in C-PCM water, in PySCF, 7 runs (34 atoms): 687 to 1,046 s each on 32 vCPUs (AMD EPYC).", "def2-TZVPD single points in PySCF, in four functionals in SMD water, and in ωB97M-V also in C-PCM and a vacuum, 11 runs (34 atoms): 725 to 1,019 s each on 8 vCPUs (AMD EPYC, Intel Xeon).", "search by a learned potential (OrbMol-v2) plus a model of solvation, 4 runs (3 to 10 atoms): 10 to 237 s each on 4 vCPUs (AMD EPYC).", "relaxation of the lowest candidates by B3LYP-D4 in C-PCM water, in PySCF, 4 runs (3 to 10 atoms): 17 to 100 s each on 4 vCPUs (AMD EPYC, Intel Xeon).", "vibrations by B3LYP-D4 in C-PCM water, in PySCF, 4 runs (3 to 10 atoms): 7 to 106 s each on 4 vCPUs (AMD EPYC).", "search by a learned potential (OrbMol-v2) plus a model of solvation (24 atoms): 1,442 s on 16 vCPUs (AMD EPYC).", "relaxation of the lowest candidates by B3LYP-D4 in C-PCM water, in PySCF (24 atoms): 288 s on 8 vCPUs (Intel Xeon).", "vibrations by B3LYP-D4 in C-PCM water, in PySCF (24 atoms): 399 s on 16 vCPUs (AMD EPYC).", "def2-TZVPD single points in PySCF, in four functionals in SMD water, and in ωB97M-V also in C-PCM and a vacuum, 5 runs (3 to 24 atoms): 14 to 461 s each on 4 vCPUs (AMD EPYC, Intel Xeon)."]}